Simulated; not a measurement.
{"formula": "YMg2Sn2", "space_group": "Cmcm", "property": "optical response and colour of a metal", "method": {"name": "r²SCAN", "program": "dft", "known_error": "In our tests on 21 metals, its reflectance near 633 nm missed the measured one by 4 percentage points in the median, but by 19 to 28 in copper, TiN and AuAl₂, and in an earlier test by 38 in VN."}, "notes": ["The spectrum is that of independent particles, without local fields or spin–orbit coupling. The free electrons' damping isn't calculated, but taken as 0.1 eV. The transitions between bands are smeared by 0.1 eV, and their lifetimes, which would smooth peaks and dips, are left out.", "A reflectance is a flat surface's at normal incidence, and the colour is that of its mirror reflection in daylight. They and ε are means over polarisations. The film is free-standing and has that mean ε, and the sunlight is AM1.5G. The sphere is far smaller than the wavelength, and a value for a range is a mean over photon energy. The dip is the lowest clear local minimum from 390 to 750 nm, and its place is only rough.", "The lowest plasmon is taken as the first energy at which ε₁ rises through zero with an ε₂ under 2, or under 5 if that zero is sharp. The strongest peak of energy loss can lie far higher. Over 8 eV ε₁ often grazes zero, so the plasmon can be many eV wide, and another zero could have counted. Its energy hasn't been tested against measurement."], "structure": {"cell": {"a": 4.425, "b": 24.997, "c": 4.422}, "sites": [["Y", "4c", 0, 0.1526, 0.25], ["Mg", "4c", 0, 0.5459, 0.25], ["Mg", "4c", 0, 0.9549, 0.25], ["Sn", "4c", 0, 0.3746, 0.25], ["Sn", "4c", 0, 0.7495, 0.25]], "relaxed_in": "r²SCAN", "starting_structure": "a calculated one from the Alexandria database"}, "values": {"unscreened_plasma_energy_of_free_electrons_eV": 4.38, "least_unscreened_plasma_energy_over_polarisations_eV": 3.48, "polarisation_of_plasmon_and_onset": "along c", "lowest_plasmon_eV": 13.33, "interband_onset_eV": null, "reflectance_percent": {"450 nm": 61, "550 nm": 61, "633 nm": 60, "650 nm": 60}, "permittivity_at_633_nm": {"ε1": -3.4, "ε2": 26}, "dip_in_reflectance": {"wavelength_nm": 660, "reflectance_percent": 59}, "interband_ε2": {"0.5 eV": 81, "0.75 eV": 47, "1 eV": 36, "1.25 eV": 28, "1.5 eV": 33, "2 eV": 26, "3 eV": 16, "5 eV": 4.7}, "plasmonic_quality_−ε1/ε2_at_633_nm": 0.13, "colour_CIELAB": {"L*": 83, "a*": 0, "b*": 0, "C*": 0}, "sunlight_absorbed_by_an_opaque_piece_percent": 35, "daylight_through_a_10_nm_film_percent": 18, "width_of_hyperbolic_range_eV": 0.0, "absorption_of_a_small_sphere_in_water_um2_per_um3": {"400 to 700 nm": 12, "700 to 1350 nm": 4.8}, "mean_interband_ε2_from_800_to_2500_nm": 41}, "ground_state": {"method": "r²SCAN", "program": "dft", "energy_above_hull_meV_per_atom": 81, "magnetic_order": "none"}, "notes_on_the_results": {"notes": ["The free electrons' plasma energy is 4.38 eV (4.6 along a, 3.5 along b and 4.9 along c). The plasmon is given for light polarised along c, where the crystal conducts best. That polarisation's ε₁ first rises through zero at 1.29 eV, but with an ε₂ of 24 that is too damped to count as a plasmon. The lowest zero that is sharp, or has little loss, is the plasmon at 13.33 eV.", "For light polarised along c, the ε₂ of the transitions between bands is already over 1 at 0.3 eV, the lowest energy that is looked at, so no onset is given. A clear window, in which it stays under 1 just above the plasmon, is looked for only where the plasmon lies under 5 eV.", "At 633 nm, by axis, ε is 3.0 + 26i along a, −12 + 30i along b and −1.7 + 23i along c. Depending on the polarisation, it reflects 56% along a, 68% along b and 57% along c, a contrast of 12 points.", "The absorption of a small sphere of it in water has no strong, clear peak between 0.5 and 5 eV, but rises to 108 μm² per μm³ by 5 eV. The sphere's plasmon needs ε₁ near −3.5 and a small ε₂.", "From 1.70 eV to 2.04 eV, ε₁ is negative for one polarisation and positive for another, and that is the widest of several such stretches. But to count as hyperbolic it has to be larger in size than ε₂ in both, and no such range is 0.05 eV wide. Within that stretch it comes nearest at 1.92 eV, where ε is 3.4 + 24i along a, −11 + 30i along b and −1.8 + 23i along c."]}, "run_times": {"this_property": ["r²SCAN single point with independent-particle optics (10 atoms, 240 k-points, 139 bands, k·p interpolation between the k-points): 4.1 min on 4 vCPUs (Intel Xeon)."]}}